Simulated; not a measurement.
{"formula": "Sc3Sn2", "space_group": "P4/mbm", "property": "Bader charges", "method": {"name": "r²SCAN, with Bader's analysis of the density", "program": "our DFT code", "known_error": "In our tests on over 100 crystals, our DFT code's and VASP's mean charges of an element differed by 0.01 e in the median, and by about 0.3 e at most, in perchlorates, where our DFT code's match a calculation with all the electrons."}, "notes": ["Sites are numbered by element in the order of the structure's list, and are given only where an element's atoms differ by 0.05 e or more.", "A Bader charge is not an oxidation state: in a salt it's usually smaller, and in an alloy it also counts how the atoms share the space.", "Our own script averages the atoms' charges, and gives any maximum of the density on a bond between two like atoms of a non-metal or metalloid to those atoms.", "Electrons between the atoms, as in an electride, count as an atom's unless the density has a maximum there.", "The values leave out spin–orbit coupling."], "structure": {"cell": {"a": 7.583, "c": 4.146}, "sites": [["Sc", "2a", 0, 0, 0], ["Sc", "4h", 0.1675, 0.6675, 0.5], ["Sn", "4g", 0.3632, 0.8632, 0]], "relaxed_in": "r²SCAN", "starting_structure": "a calculated one from the Alexandria database"}, "values": {"mean_charges_e": {"Sc": 1.3, "Sn": -1.95}, "charges_of_unlike_sites_e": {"Sc1": 1.11, "Sc2": 1.39}, "mean_basin_volumes_Å3": {"Sc": 15.1, "Sn": 37.0}}, "ground_state": {"method": "r²SCAN", "program": "our DFT code", "energy_above_hull_meV_per_atom": 111, "magnetic_order": "none"}, "run_times": {"this_property": ["Our DFT code, r²SCAN single point with Bader charges (10 atoms, 384 k-points): 20 s on 4 vCPUs (Intel Xeon)."]}}